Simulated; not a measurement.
{"formula": "Na2AuSn3", "space_group": "P6_3/mmc", "property": "relaxed structure and formation energy", "method": {"name": "r²SCAN", "program": "dft", "known_error": "On alloys and other crystals with few anions or none in our tests, it missed measured formation enthalpies by 0.05 eV per atom and volumes by 1.5% on average. Its competing phases and elements may have used any of our builds. Put on one zero, their energies agreed within 0.13 meV per atom in nine of ten, but about one magnetic run in fifty ended in another state."}, "notes": ["A learned potential took the relaxation's first steps, and DFT finished it. No distortion of lower symmetry was looked for, except any that an order of spins or orbitals brings, so the crystal may be unstable against one.", "The values with spin–orbit coupling rest on a further run, with no atom moved. All the others leave it out.", "The hull is built from a list of measured and predicted phases of these elements, in the same method. Most of those were relaxed by a learned potential and then loosely by DFT, which in a few left the potential's cell as it was.", "In our tests the cohesive energies of 22 transition metals missed by 0.4 eV per atom on average, and a compound carries its elements' errors in proportion.", "The states at the Fermi level are averaged over about 0.1 eV.", "A label such as Na1 counts that element's sites, in the structure's order.", "The formation energy is relative to bcc Na, fcc Au and grey Sn.", "Our list of phases has no other structure of this formula, so none was compared.", "r²SCAN puts grey tin, the reference for Sn, about 0.1 eV per atom too far below white tin, the metal (against the real difference in Mehl et al., arXiv:2010.07168). So a metal's formation energy can be about 0.1 eV too high for each Sn atom, as our fit to measured intermetallics also finds, with a wide scatter. That changes its energy above the hull only where elemental Sn is a competing phase."], "structure": {"cell": {"a": 9.669, "c": 7.579}, "sites": [["Na", "2b", 0, 0, 0.25], ["Na", "6h", 0.4677, 0.9354, 0.25], ["Au", "4f", "1/3", "2/3", 0.537], ["Sn", "12k", 0.1711, 0.3422, 0.5542]], "relaxed_in": "r²SCAN", "before_relaxation": {"source": "a calculated one from the Materials Project", "space_group": "P6_3/mmc", "cell": {"a": 9.674, "c": 7.55}, "sites": [["Na", "2b", 0, 0, 0.25], ["Na", "6h", 0.4675, 0.935, 0.25], ["Au", "4f", "1/3", "2/3", 0.5373], ["Sn", "12k", 0.1711, 0.3422, 0.5533]]}}, "values": {"formation_energy_eV_per_atom": -0.317, "energy_above_hull_meV_per_atom": 0, "cohesive_energy_eV_per_atom": 2.88, "band_gap_eV": 0.0, "states_at_fermi_level_per_eV_per_atom": 0.14, "unenhanced_sommerfeld_coefficient_mJ_per_K2_per_mol_of_atoms": 0.34, "density_g_per_cm3": 6.49, "volume_Å3_per_atom": 25.57, "magnetic_order": "none", "formation_energy_with_spin_orbit_eV_per_atom": -0.319, "band_gap_with_spin_orbit_eV": 0.0, "states_at_fermi_level_with_spin_orbit_per_eV_per_atom": 0.16, "dimensions_of_bonding": 3, "is_polar": false, "nearest_neighbours_Å": {"Au–Sn": 2.72, "Na–Au": 3.13, "Na–Sn": 3.23}, "neighbours": {"Na1": "12 Sn (6 at 3.23 and 6 at 3.68 Å) and 2 Na at 3.79 Å", "Na2": "4 Au (2 at 3.13 and 2 at 3.70 Å), 8 Sn at 3.41 Å and 4 Na (2 at 3.90 and 2 at 3.94 Å)", "Au": "3 Sn at 2.72 Å, 6 Na (3 at 3.13 and 3 at 3.70 Å) and 1 Au at 3.23 Å", "Sn": "1 Au at 2.72 Å, 3 Sn (1 at 2.97 and 2 at 2.98 Å) and 6 Na (1 at 3.23, 4 at 3.41 and 1 at 3.68 Å)"}, "lowest_mixture_of_other_formulas": [{"formula": "Na3Au2Sn4", "space_group": "C2/m", "share_of_atoms": 0.75, "formation_energy_eV_per_atom": -0.34, "structure_is_from": "Alexandria"}, {"formula": "Na7Sn12", "space_group": "P-1", "share_of_atoms": 0.226, "formation_energy_eV_per_atom": -0.22, "structure_is_from": "the Materials Project"}, {"formula": "Sn", "share_of_atoms": 0.024}], "energy_above_that_mixture_meV_per_atom": -13}, "notes_on_the_results": {"notes": ["The relaxed crystal is itself among the listed phases, one from the Materials Project, and the Materials Project or the COD lists a sample in its space group.", "No moments survive from a start with parallel spins.", "It has no gap, as the valence and conduction bands overlap, by at least 0.22 eV.", "With spin–orbit coupling it has no gap, as the valence and conduction bands overlap by at least 0.16 eV. Without it there is none, as they overlap by at least 0.22 eV. The two overlaps come from different k-points, so a change in them needn't all be the coupling's."]}, "run_times": {"relaxation_and_ground_state": ["r²SCAN single point, 4 runs (24 atoms): from 23 s (80 k-points, spin-polarised, light settings) to 47 s (3×3×3 k-mesh, spin-polarised) on 4 vCPUs, summing to 2.4 min.", "r²SCAN relaxation (24 atoms, 80 k-points, 5 steps): 55 s on 4 vCPUs (Intel Xeon Platinum 8488C).", "r²SCAN single point with band energies, 2 runs (24 atoms, 96 k-points): 77 s (bands at 64 k-points) and 4.2 min (bands at 28 k-points) on 4 vCPUs.", "r²SCAN single point with band energies (24 atoms, 96 k-points, bands at 149 k-points): 37 s on 16 vCPUs (Intel Xeon 6975P-C).", "r²SCAN single point with band energies (24 atoms, 96 k-points, bands at 49 k-points): 3 s on one H100 GPU.", "r²SCAN single point with density of states (24 atoms, 36 k-points, 288-point k-mesh for the density of states): 2.8 min on 4 vCPUs (AMD EPYC 7R43).", "r²SCAN+SOC single point with density of states (24 atoms, 36 k-points, 288-point k-mesh for the density of states): 7.7 min on 16 vCPUs (AMD EPYC).", "r²SCAN+SOC single point with band energies (24 atoms, 36 k-points, bands at 10 k-points): 79 s on 4 vCPUs (Intel Xeon 6975P-C).", "Together these used 3.1 vCPU-hours and 3 s of an H100."]}}